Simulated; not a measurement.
{"formula": "HfSiO4", "space_group": "I4_1/a", "property": "Bader charges", "method": {"name": "r²SCAN, with Bader's analysis of the density", "program": "our DFT code", "known_error": "In our tests on over 100 crystals, our DFT code's and VASP's mean charges of an element differed by 0.01 e in the median, and by about 0.3 e at most, in perchlorates, where our DFT code's match a calculation with all the electrons."}, "notes": ["A Bader charge is not an oxidation state: in a salt it's usually smaller, and in an alloy it also counts how the atoms share the space.", "Our own script averages the atoms' charges, and gives any maximum of the density on a bond between two like atoms of a non-metal or metalloid to those atoms.", "The values leave out spin–orbit coupling.", "The remaining notes are on the crystal's structure and ground state.", "The gap in r²SCAN is typically 20 to 30% too narrow, by our tests."], "values": {"mean_charges_e": {"Hf": 2.8, "Si": 3.32, "O": -1.53}, "mean_basin_volumes_Å3": {"Hf": 9.5, "Si": 2.7, "O": 11.5}}, "structure": {"origin_choice": 2, "cell": {"a": 4.72, "c": 10.461}, "sites": [["Hf", "4a", 0, 0.25, 0.125], ["Si", "4b", 0, 0.25, 0.625], ["O", "16f", 0.1577, 0.0103, 0.2975]], "relaxed_in": "r²SCAN", "starting_structure": "a calculated one from the Alexandria database"}, "ground_state": {"method": "r²SCAN", "program": "our DFT code", "energy_above_hull_meV_per_atom": 71, "magnetic_order": "none"}, "notes_on_the_results": {"notes": ["The remaining notes are on the crystal's structure and ground state.", "The crystal lies 71 meV per atom above another structure of this formula, a measured one (COD 9000852) in space group I4_1/amd."]}, "run_times": {"this_property": ["Our DFT code, r²SCAN single point with Bader charges (12 atoms, 432 k-points): 15 s on 4 vCPUs (AMD EPYC)."]}}